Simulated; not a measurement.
{"formula": "Sc2RhPd5", "space_group": "Pbam", "property": "Bader charges", "method": {"name": "r²SCAN, with Bader's analysis of the density", "program": "our DFT code", "known_error": "In our tests on over 100 crystals, our DFT code's and VASP's mean charges of an element differed by 0.01 e in the median, and by about 0.3 e at most, in perchlorates, where our DFT code's match a calculation with all the electrons."}, "notes": ["A Bader charge is not an oxidation state: in a salt it's usually smaller, and in an alloy it also counts how the atoms share the space.", "Our own script averages the atoms' charges, and gives any maximum of the density on a bond between two like atoms of a non-metal or metalloid to those atoms.", "Electrons between the atoms, as in an electride, count as an atom's unless the density has a maximum there."], "values": {"mean_charges_e": {"Sc": 1.65, "Rh": -0.57, "Pd": -0.54}, "mean_basin_volumes_Å3": {"Sc": 9.8, "Rh": 17.6, "Pd": 17.4}}, "structure": {"cell": {"a": 5.61, "b": 11.235, "c": 3.945}, "sites": [["Sc", "4g", 0.2432, 0.1217, 0], ["Rh", "2b", 0, 0, 0.5], ["Pd", "2d", 0, 0.5, 0.5], ["Pd", "4g", 0.249, 0.8752, 0], ["Pd", "4h", 0.0002, 0.2504, 0.5]], "relaxed_in": "r²SCAN", "starting_structure": "a calculated one from the Alexandria database"}, "ground_state": {"method": "r²SCAN", "program": "our DFT code", "energy_above_hull_meV_per_atom": 37, "magnetic_order": "none"}, "run_times": {"this_property": ["Our DFT code, r²SCAN single point with Bader charges (16 atoms, 378 k-points): 23 s on 16 vCPUs (Intel Xeon)."]}}